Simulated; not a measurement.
{"title": "Diffusion of Sn through Ru₂Al₃, by Ru vacancies", "series": ["Guests in Ru₂Al₃, on the Ru site", "Sn in intermetallic compounds, on a host atom's site"], "method": "Plane-wave PAW DFT in our DFT code, in a neutral periodic cell of the ideal crystal, of fixed size, at 0 K, with no zero-point energy or spin–orbit coupling. The learned potential PET-MAD-S 1.6 proposed starting structures, and gives none of the values. r²SCAN relaxed them with quicker settings: a 2×2×2 k-mesh, a smearing of 0.2 eV, coarser grids, larger cores for a host's late metals, and plane waves that fade out around 390 eV. r²SCAN's energies are single points at those structures, on a 5×5×5 mesh (interpolated from a coarser one) with that cutoff at 450 eV and a search for lower electronic and magnetic states, and are extrapolated from a smearing of 0.1 eV to none. PBEsol, RPBE and optB86b-vdW gave single points on the coarse mesh, with spin only where r²SCAN has moments and with those structures stretched to each one's own lattice, and take r²SCAN's correction for the mesh.", "search": "The potential found 35 forms and tried 104 paths between them. r²SCAN then made 19 relaxations, screened the saddles that could matter by single points, and made 15 climbing-image elastic bands, from bent starts. No saddle's vibrations were calculated. The search allows one vacancy, within 5.5 Å of the guest, and at most one host atom on a wrong site, so it leaves out clusters of vacancies. This is diffusion through the perfect lattice, while in a real film grain boundaries are often much faster.", "definitions": "The migration barrier is the highest saddle of the lowest path found on which the guest can travel without end, over the defect's lowest form. The pair has to travel as a whole, so the vacancy must also get round the guest, or leave it and come back. A binding energy is positive where the two attract. The activation energies are the highest saddle over the lone guest on its site, with and without the cost of making the vacancy, and hold at low temperature while few guests are paired. But where a vacancy costs less than the binding energy, most guests on these sites are paired in equilibrium, so the one with equilibrium vacancies counts from the pair, and equals the migration barrier. Clusters aren't allowed for. A guest that prefers another sort of site has to pay that difference too. A removed host atom goes to a reservoir at either of two limits. Each is where the host meets that pure element (hexagonal close-packed Ru; face-centred cubic Al) or, if that comes first, where the other element's vacancies cost nothing. Each method has its own limits, which are named as in r²SCAN. These are outer bounds, which ignore antisites, the host's other compounds and any that the guest would form. A relaxation volume is by how much the defect would swell the crystal at a fixed shape (which the bulk modulus also assumes), and directions are on the conventional cell's three axes.", "known_errors": "Against measurements, the main method's activation energies with equilibrium vacancies, taken at a pure element's chemical potential or midway between the two and not at these records' narrower limits, were 51% off on average (2.25 eV, and at worst 101% too high, for Mo in MoSi₂) for 10 cases in TiC, ZrC, NbC, NiAl, MoSi₂, TiSi₂, CoSi₂ and TiN, and 9 were too high. That misses our mark for the values. The other functionals erred alike. The cell's size and the search's limits explain a part. The rest, which wasn't tested, is probably that real samples are off stoichiometry, and diffuse by clusters of defects or along boundaries. So diffusion in a real film may be many decades faster. The barrier wasn't checked apart from the other terms. In tests, a final mesh 1.6 times as dense moved 9 barriers by 0.01 eV on average (0.4% of their size, and 0.03 eV at most), and 21 vacancies' formation energies by 0.03 eV on average (1.4% of their size, and 0.13 eV at most). Cells of twice the size moved 14 barriers by 0.09 eV on average (3.0% of their size, and 0.39 eV at most), and 12 vacancies' formation energies by 0.07 eV on average (2.3% of their size, and 0.29 eV at most). VASP in our DFT code's place moved 7 barriers by 0.01 eV on average (0.3% of their size, and 0.02 eV at most), and 4 vacancies' formation energies by 0.01 eV on average (0.3% of their size, and 0.02 eV at most). The search can miss a lower path or form. Of 53 routes that a test searched again, twice as hard and with other potentials, 4 ended with a saddle or a resting form over 0.1 eV lower, and 2 with one that much higher, by up to 23% of the barrier. Binding energies are less sure in proportion. The denser mesh moved 7 of them by 0.03 eV on average (9% of their size, and 0.06 eV at most), and the larger cells moved 10 by 0.04 eV (10%, and 0.14 eV at most).", "doubts": ["Some of these results are doubtful; see the notes after them."], "host": {"name": "Ru₂Al₃", "structure": "Os₂Al₃ type", "space_group": "I4/mmm (139)", "r²SCAN lattice constants, Å": [3.077, 3.077, 14.287], "r²SCAN bulk modulus, GPa": 194, "supercell": "125 sites, at least 13.01 Å from their images", "formation energy, eV per atom": {"r²SCAN": -0.77, "PBEsol": -0.67, "RPBE": -0.67, "optB86b-vdW": -0.67}, "r²SCAN mean Bader charges, e": {"Ru": -2.96, "Al": 1.98}, "r²SCAN chemical potentials, in eV from the pure elements'": {"Ru-rich": {"Ru": 0.0, "Al": -1.28}, "Al-rich": {"Ru": -1.91, "Al": 0.0}}}, "values": {"migration barrier, eV": {"r²SCAN": 3.64, "PBEsol": 3.57, "RPBE": 3.32, "optB86b-vdW": 3.43}, "vacancy's formation energy, eV": {"against pure Ru": {"r²SCAN": 2.63, "PBEsol": 2.42, "RPBE": 2.33, "optB86b-vdW": 2.38}, "Ru-rich": {"r²SCAN": 2.63, "PBEsol": 2.42, "RPBE": 2.33, "optB86b-vdW": 2.38}, "Al-rich": {"r²SCAN": 0.71, "PBEsol": 0.74, "RPBE": 0.64, "optB86b-vdW": 0.71}}, "activation energy with equilibrium vacancies, eV": {"Ru-rich": {"r²SCAN": 5.69, "PBEsol": 5.43, "RPBE": 5.1, "optB86b-vdW": 5.26}, "Al-rich": {"r²SCAN": 3.78, "PBEsol": 3.75, "RPBE": 3.42, "optB86b-vdW": 3.59}}, "activation energy at a fixed concentration of vacancies, eV": {"r²SCAN": 3.06, "PBEsol": 3.01, "RPBE": 2.77, "optB86b-vdW": 2.88}, "r²SCAN binding energy of a pair 5.3 Å apart, partly with the quicker settings, eV": 0.13, "the path's highest hop that moves the guest": {"in which": "the guest moves 3.3 Å", "its top over the lowest pair, eV": {"r²SCAN": 2.7, "PBEsol": 2.56, "RPBE": 2.36, "optB86b-vdW": 2.4}}, "directions": "That barrier is for travel within the (0 0 1) plane or any equivalent. A vacancy that goes further than 5.5 Å from the guest wasn't tried, and might open more directions at that barrier.", "migration barrier in all three dimensions (an upper bound), eV": {"r²SCAN": 6.7, "PBEsol": 6.5, "RPBE": 6.0, "optB86b-vdW": 6.19}}, "rates": {"about": "Each is log₁₀ of a rate in s⁻¹, as ν exp(−E/kT) with that functional's energy. ν is 4.1 THz, the frequency in a sine-shaped well of the limiting hop's r²SCAN height, length and mass. That leaves out the entropy and the number of equivalent hops, which can add two or more decades, and an error of 0.1 eV is 0.75 decades at 400 °C.", "one pair's passages over the highest saddle": {"100 °C": {"r²SCAN": -36.5, "PBEsol": -35.6, "RPBE": -32.3, "optB86b-vdW": -33.7}, "400 °C": {"r²SCAN": -14.6, "PBEsol": -14.1, "RPBE": -12.3, "optB86b-vdW": -13.1}, "800 °C": {"r²SCAN": -4.5, "PBEsol": -4.2, "RPBE": -3.0, "optB86b-vdW": -3.5}}}, "the lowest form, in r²SCAN": {"form": "The guest is on a site of Al, 0.27 Å from its centre. Empty or shared site: Ru (2.3 Å from the guest). An atom of Al (2.8 Å from the guest) stands on a site of Ru.", "guest's nearest atoms' distances, Å": {"Ru": [2.6, 2.68, 2.96], "Al": [2.7, 2.76, 2.8, 2.8, 2.86, 2.89, 2.91, 2.97, 3.29, 3.33]}, "guest's Bader charge, e": -0.85, "guest's Bader volume, Å³": 23.9, "guest's moment, μB": 0.0, "relaxation volume, Å³": 9.7, "atoms around the guest (x y z from it, Å)": "Ru -1.41 1.78 -1.26; Ru 1.66 1.71 -1.22; Al -1.45 -1.35 1.83; Al 1.88 -1.39 -1.46; Al -1.42 1.77 1.64; Al 1.68 -1.34 1.80; Al 0.06 -2.86 0.06; Al 0.09 0.38 -2.86; Al 1.64 1.76 1.64; Ru 0.12 0.23 2.95; Al -2.97 0.21 -0.01; Al 3.27 0.31 0.11; Al 0.13 3.33 0.03"}, "the highest saddle, in r²SCAN": {"on a hop in which": "an atom of Ru moves 3.06 Å", "that atom's nearest atoms' distances, Å": {"Al": [2.31, 2.33, 2.42, 2.43]}, "guest's nearest atoms' distances, Å": {"Al": [2.72, 2.73, 2.74, 2.75, 2.76, 2.77, 2.81, 2.85, 3.13], "Ru": [2.83, 2.87, 2.93, 2.98]}, "guest's Bader charge, e": -0.95, "guest's Bader volume, Å³": 22.9, "guest's moment, μB": 0.0, "relaxation volume, Å³": 14.6, "atoms around the guest (x y z from it, Å)": "Al 1.68 1.52 1.51; Al -1.66 1.56 1.50; Al 1.59 -1.48 1.67; Al -1.48 -1.84 1.41; Al -1.68 1.59 -1.51; Al 1.69 1.57 -1.52; Al 1.65 -1.61 -1.60; Ru 0.00 -0.10 -2.82; Al -1.63 -1.80 -1.49; Ru 0.01 2.87 0.13; Ru -2.93 -0.16 0.13; Ru 2.97 -0.16 0.11; Al -0.03 -0.09 3.13"}, "path": {"about": "Energies here are r²SCAN's with the quicker settings, over form A, which is the lowest with the final ones. These hops can be repeated without end, and each round advances the guest by 2.18 Å along [1 1 0] on average.", "forms": {"A": {"energy, eV": 0.0, "form": "The guest is on a site of Al, 0.27 Å from its centre. Empty or shared site: Ru (2.3 Å from the guest). An atom of Al (2.8 Å from the guest) stands on a site of Ru."}, "B": {"energy, eV": 0.49, "form": "The guest is on a site of Ru, 0.16 Å from its centre. Empty or shared site: Al (2.4 Å from the guest). An atom of Al (3.1 Å from the guest) stands on a site of Ru."}, "C": {"energy, eV": 0.15, "form": "The guest is on a site of Ru, 0.15 Å from its centre. Empty site: Ru (3.2 Å from the guest)."}, "D": {"energy, eV": 0.55, "form": "The guest is on a site of Ru, 0.09 Å from its centre. Empty site: Ru (4.3 Å from the guest)."}}, "hops": [{"from": "A", "to": "B", "in which": "the guest moves 2.17 Å", "top, eV": 0.87}, {"from": "B", "to": "C", "in which": "an atom of Al moves 2.48 Å", "top, eV": 1.1}, {"from": "C", "to": "D", "in which": "an atom of Ru moves 3.06 Å", "top, eV": 3.52}, {"from": "D", "to": "C", "in which": "an atom of Ru moves 3.06 Å", "top, eV": 3.52}, {"from": "C", "to": "C", "in which": "the guest moves 3.3 Å", "top, eV": 2.69}, {"from": "C", "to": "B", "in which": "an atom of Al moves 2.48 Å", "top, eV": 1.1}, {"from": "B", "to": "A", "in which": "the guest moves 2.17 Å", "top, eV": 0.87}]}, "notes_on_the_results": {"doubts": ["A host atom's hop limits the path, and atoms can take wrong sites well under its top. Cycles with two host atoms on wrong sites weren't tried, so the barrier is an upper bound.", "The host's atoms are arranged otherwise in the lowest pair than round the lone vacancy. The other methods take r²SCAN's choice for each, which may itself make their binding energies differ."]}, "run_times": ["r²SCAN relaxation of the perfect supercell, in our DFT code (125 atoms): 48 s on 16 vCPUs (AMD EPYC).", "r²SCAN single points at the full cutoff, on the fine mesh with a search for lower electronic states, and on the coarse mesh, in our DFT code, 8 runs (124 to 125 atoms): 29 to 42 s each on one H100.", "single points in PBEsol, RPBE, optB86b-vdW, in our DFT code, 4 runs (124 to 125 atoms): 10 to 27 s each on one H100.", "relaxations of a reference crystal or molecule in each functional, in our DFT code, 8 runs (1 to 5 atoms): 5 to 54 s each on 8 vCPUs (AMD EPYC).", "a search for forms and paths with the learned potential PET-MAD-S 1.6, which only proposes structures (124 atoms): 1,573 s on 8 vCPUs (AMD EPYC).", "a stretch of the search for the lowest path, which is many r²SCAN relaxations and elastic bands, in our DFT code (124 atoms): 232 s on one H100.", "a search for single sites' forms with the learned potential PET-MAD-S 1.6, which only proposes structures, 2 runs (124 to 125 atoms): 90 to 248 s each on 4 vCPUs (AMD EPYC, Intel Xeon).", "r²SCAN relaxations of one site, in our DFT code, 2 runs (124 to 125 atoms): 48 to 99 s each on 8 vCPUs (AMD EPYC, AMD EPYC 9755)."]}